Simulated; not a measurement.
{"formula": "V5W4Zn", "space_group": "P4/mmm", "property": "magnetic moments under pressure", "method": {"name": "r²SCAN, from cells of slightly less and more volume with the shape and atoms relaxed, at 0 K", "program": "dft", "known_error": "In our tests of r²SCAN on three strongly magnetic metals, the net moment's fall with pressure was within 12% of the measured one in two of them, but three times too small in YFe₂, and in 29 crystals whose d ln m/d ln V was 1 or more, another meta-GGA found no magnetic order in half, and typically differed by a factor of two in the rest."}, "notes": ["The values leave out spin–orbit coupling."], "caution": "The crystal's structure or ground state is in some doubt; see the notes after the results.", "structure": {"cell": {"a": 3.085, "c": 15.047}, "sites": [["V", "1a", 0, 0, 0], ["V", "2g", 0, 0, 0.2035], ["V", "2g", 0, 0, 0.4012], ["W", "2h", 0.5, 0.5, 0.1012], ["W", "2h", 0.5, 0.5, 0.3053], ["Zn", "1d", 0.5, 0.5, 0.5]], "relaxed_in": "r²SCAN", "starting_structure": "a calculated one from the Alexandria database"}, "values": {"log_moment_slope_with_log_volume": 14.1, "hydrostatic_bulk_modulus_GPa": 208}, "ground_state": {"method": "r²SCAN", "program": "dft", "energy_above_hull_meV_per_atom": 34, "magnetic_order": "antiferromagnetic"}, "notes_on_the_results": {"notes": ["With 2% less and more volume (steps of 0.02 in ln V), and the shape and atoms relaxed, in the same magnetic order, the pressure changes by +4.34 and −3.96 GPa, which is a bulk modulus of 208 GPa. Each 1% of volume changes a by 0.26% and c by 0.47%.", "The integral of the spin density's size, which is 0.22 μB per atom, changes by −31.64% when squeezed and by +24.57% when stretched, so d ln m/d ln V is 14.05.", "The remaining notes are on the crystal's structure and ground state.", "DFT often gives a metal weak moments that the real one lacks, so this one's may not be real."]}, "run_times": {"this_property": ["r²SCAN relaxation in a fixed cell, 6 runs (10 atoms, 676 k-points, spin-polarised): from 21 s (2 steps) to 1.8 min (4 steps) on 16 vCPUs, summing to 6.1 min."]}}